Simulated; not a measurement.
{"material": "amorphous Ti₆₂N₂₆Zn₁₂", "nominal_atomic_percent": {"N": 26.0, "Ti": 62.0, "Zn": 12.0}, "how_its_cells_were_made": "The learned potential PET-MAD-S 1.6 cooled 6 melts of about 100 atoms (starting temperature 2800 to 3200 K) at 65 to 540 K/ps, with its pressure corrected to DFT's, to 45% of their starting temperature, and then to 300 K in a few ps. VASP, in r²SCAN at one k-point, without spin, then relaxed each glass's atoms and volume at 0 K. Springs keep nitrogen atoms from pairing while a cell is hot, so a real melt might lose that nitrogen as gas. So fast a quench leaves more disorder than a real glass has, and the composition may really crystallise or unmix.", "cell": "Number 2 of 6. One cell's values scatter about the glass's.", "atoms_in_the_cell": {"N": 26, "Ti": 62, "Zn": 12}, "structure": {"method": "A learned potential's quench, relaxed in r²SCAN by VASP.", "cubic_cell_side_angstrom": 11.019, "positions_angstrom": {"N": [[0.57, 0.95, 0.59], [4.27, 0.33, 0.94], [1.96, 0.38, 3.85], [5.79, 5.76, 9.91], [0.63, 3.8, 10.42], [5.16, 2.46, 2.78], [5.01, 8.61, 10.92], [2.48, 1.82, 7.53], [1.07, 4.04, 7.46], [9.16, 0.02, 5.35], [5.08, 9.27, 2.98], [6.26, 6.61, 1.84], [9.98, 8.78, 7.2], [7.05, 7.76, 4.64], [7.89, 7.15, 8.38], [10.94, 6.38, 8.86], [6.97, 9.53, 6.62], [10.97, 3.37, 2.29], [1.81, 4.27, 4.55], [8.7, 4.78, 10.14], [4.1, 5.69, 3.59], [0.99, 10.92, 6.45], [2.18, 8.09, 4.99], [3.84, 10.65, 9.07], [2.14, 8.74, 2.36], [1.47, 9.64, 9.9]], "Ti": [[2.85, 3.52, 6.31], [1.45, 2.76, 1.05], [1.14, 10.68, 2.14], [8.07, 7.08, 2.83], [7.61, 5.86, 5.06], [5.37, 10.53, 10.44], [0.21, 4.54, 5.71], [5.05, 3.86, 9.68], [10.07, 4.28, 0.61], [5.86, 4.74, 2.78], [5.07, 2.27, 0.69], [2.54, 0.32, 10.85], [7.4, 0.46, 6.41], [0.54, 2.08, 6.99], [6.11, 9.58, 4.71], [6.48, 8.67, 1.4], [3.15, 9.52, 4.04], [10.83, 1.92, 9.99], [2.82, 6.65, 2.19], [2.14, 3.26, 9.09], [9.35, 4.21, 3.33], [9.57, 6.82, 7.25], [0.84, 5.15, 2.91], [10.11, 10.82, 7.21], [7.37, 5.23, 8.63], [5.35, 7.26, 3.56], [5.25, 1.8, 4.76], [7.21, 5.49, 0.44], [1.33, 5.81, 10.52], [10.45, 4.39, 8.8], [6.09, 3.27, 7.14], [9.32, 6.71, 10.03], [6.3, 7.7, 9.57], [3.79, 9.35, 1.41], [0.1, 10.9, 4.65], [0.84, 8.77, 6.28], [0.96, 2.46, 3.9], [10.79, 10.41, 10.63], [8.09, 2.86, 10.51], [4.41, 5.81, 8.17], [8.27, 0.1, 3.49], [8.2, 9.13, 8.22], [7.75, 0.34, 0.8], [0.31, 8.38, 8.83], [1.86, 10.91, 8.26], [8.75, 8.94, 5.38], [0.7, 8.12, 3.55], [1.59, 5.96, 7.76], [3.45, 3.81, 3.46], [9.51, 2.05, 5.19], [3.3, 1.25, 2.64], [7.34, 2.49, 2.31], [4.66, 6.65, 0.35], [6.48, 7.49, 6.71], [9.99, 1.63, 1.8], [4.2, 1.45, 8.26], [5.68, 0.2, 2.46], [5.15, 9.99, 7.55], [2.55, 6.17, 4.97], [1.22, 8.42, 0.57], [3.31, 8.68, 9.56], [2.74, 0.76, 5.65]], "Zn": [[9.74, 9.39, 2.13], [10.36, 6.77, 1.49], [8.69, 0.34, 9.38], [7.3, 3.26, 4.83], [3.39, 4.42, 0.79], [8.56, 8.99, 10.89], [5.06, 5.09, 5.54], [10.07, 6.54, 4.61], [8.9, 2.25, 7.92], [8.81, 4.24, 6.61], [6.58, 1.44, 9.02], [3.61, 8.0, 6.74]]}}, "density": {"method": "The volume that VASP's r²SCAN gave after the learned potential's quench.", "known_error": "Against 31 measured amorphous metals it was 3% high on average, and its root-mean-square error in a change was 9%.", "g_per_cm3": 5.11}, "resistivity": {"method": "Calculated by the Kubo–Greenwood formula, in r²SCAN without spin, by our plane-wave PAW DFT code, at 500 eV on a shifted 3×3×3 mesh. The formula's delta function is broadened to a half-width of 0.1 eV at 1/e of its height. The conductivity is averaged over the axes. The structure is VASP's relaxed one, with no thermal motion, so the temperature enters only by the Fermi function. Spin–orbit coupling, localisation beyond the cell, and a real sample's impurities, voids and surfaces are left out.", "known_error": "It narrowly missed our bar on 93 measured amorphous metals with under 40% of Mn, Fe and Co. It was about 10% low on average, and the root-mean-square error of the logarithm was 26% (32% among films), against 53% for one constant. By a split made afterwards, the 71 that are based on transition metals give 21% against 28%, with 83% of clearly different pairs in the right order, where our bar is 85%. All ten that measure over 300 µΩ cm came out at 0.4 to 0.7 of that. Only one of the 93 held nitrogen, and none was a boride or phosphide of an early transition metal.", "cautions": ["Some of these results are doubtful; see the notes after them."], "at_300_k_microohm_cm": 252.0, "at_other_broadenings_microohm_cm": {"0.05 eV": 269.0, "0.2 eV": 239.0, "0.4 eV": 218.0}, "notes_on_the_results": {"cautions": ["In this cell, Bragg reflections are stronger than in most of our glasses, and such partial order can lower the resistivity.", "In this cell, the program found no broadening at which the conductivity is level at 300 K.", "The ten checked alloys that were calculated at over 200 µΩ cm came out at 0.5 to 1.4 of their measured values, and mostly too low."]}}, "density_of_states": {"method": "Our sums over the same levels, in r²SCAN without spin, by our plane-wave PAW DFT code, each broadened by exp(−x²/s²) with s = 0.15 eV, and counting both spins.", "known_error": "It wasn't checked against measurements. A measured Sommerfeld coefficient is larger than the bare one, by the electrons' coupling to vibrations and spins.", "at_the_fermi_level_per_ev_and_atom": 0.61}, "run_times": ["r²SCAN ground state and Kubo–Greenwood sums in our DFT code (100 atoms): 162 s on 16 vCPUs (AMD EPYC)."]}